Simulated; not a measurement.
{"formula": "PuI2", "space_group": "P6_3mc", "property": "one free layer's structure and bands, and the energy to peel it off the crystal", "method": {"name": "r²SCAN+rVV10", "program": "dft", "known_error": "Layers with moments or a Hubbard U are all but untested against measurement, and in our tests of r²SCAN+rVV10 on others its exfoliation energies lay within the wide scatter of measurements for three crystals and 35% under the one measurement for a fourth, and of gapless layers only graphene has been compared, whose work function it put 0.3 eV too low."}, "notes": ["The layer's values leave out spin–orbit coupling.", "The free layer keeps the order of spins that it has within the crystal, and no other was tried.", "Without a Hubbard U, r²SCAN can turn an insulating oxide or halide with moments into a metal, so the real layer may have a gap.", "With f moments and little or no gap, the free layer can settle with other f orbitals filled than the crystal has, which isn't checked directly, and which probably made an exfoliation energy about 75% too large in one test.", "The shortest contact between the crystal's layers is I–I.", "The layer was relaxed with about 14 Å of vacuum between its images, keeping its symmetry, and wasn't tested for distortions or unstable vibrations. Its cell is converged to about 0.3% by its stress, with any steps made between relaxations in fixed cells.", "The space group and the ground state are the bulk crystal's, as are the sizes of the errors in the later notes, though their warnings about the method hold for the layer too.", "The remaining notes are on the crystal's structure and ground state.", "A partly filled 5f shell has several states in r²SCAN, and a calculation can end in one that is up to 0.1 eV per atom above the lowest, with another gap and another ranking of the magnetic orders. In our tests, r²SCAN's volumes for metals with moments on plutonium ran from 6% too small to 10% too large. In our tests, r²SCAN put plutonium's dihalides, Pu₂Cl₅ and Pu₂Br₅ 50 to 150 meV per atom below mixtures of the metal and the trihalide. That is doubtful, since a study of the phase diagram of Pu and PuCl₃ found no lower chloride (Los Alamos report LADC-5728).", "The ground state's moments on plutonium are the spins alone, without the orbital moments that spin–orbit coupling brings. The real moments on plutonium, and their order, may be quite different, and in many such metals they vanish.", "DFT can miss strong correlation in the 5f bands of plutonium, so the real states at the Fermi level may be quite different.", "Without a U, r²SCAN+rVV10 can turn an insulating oxide or halide with moments into a metal.", "r²SCAN+rVV10 can give a metal moments that are too large, or that the real one lacks, and can choose the wrong order."], "caution": "The crystal's structure or ground state is in some doubt; see the notes after the results.", "values": {"exfoliation_energy_meV_per_Å2": 13.8, "exfoliation_energy_meV_per_atom": 72, "layer_band_gap_eV": 0.0, "layer_gap_of_one_spin_eV": 3.79, "layer_work_function_eV": 3.85, "layer_magnetic_order": "ferromagnetic", "layer_net_moment_μB_per_formula_unit": 6.0, "layer_thickness_between_outermost_nuclei_Å": 3.98, "layer_strain_when_freed_percent": 0.2, "layer_spacing_in_the_crystal_Å": 7.38, "shortest_contact_between_layers_Å": 4.2}, "structure": {"free_layer": {"layer_group_in_its_standard_setting": "p-3m1", "cell": {"a": 4.264, "b": 4.264, "gamma": 120.0}, "columns": ["element", "x", "y", "height_Å", "moment_within_its_sphere_μB"], "atoms": [["Pu", 0.0, 0.0, 0.0, 5.43], ["I", 0.6667, 0.3333, -1.988, -0.04], ["I", 0.3333, 0.6667, 1.988, -0.04]], "relaxed_in": "r²SCAN+rVV10"}, "bulk_crystal": {"cell": {"a": 4.256, "c": 14.756}, "sites": [["Pu", "2b", "1/3", "2/3", 0], ["I", "2a", 0, 0, 0.1348], ["I", "2b", "1/3", "2/3", 0.3654]], "relaxed_in": "r²SCAN+rVV10", "starting_structure": "a guess, made by putting other elements into another crystal's structure, and relaxing or resizing it with learned potentials"}}, "ground_state": {"method": "r²SCAN+rVV10", "program": "dft", "energy_above_hull_meV_per_atom": 26, "magnetic_order": "ferromagnetic", "kind_of_order_is_decided_in_this_method": false}, "notes_on_the_results": {"notes": ["The layer is a half-metal, whose Fermi level lies in the gap of one spin.", "The remaining notes are on the crystal's structure and ground state.", "The crystal's relaxation began in space group Cmc2_1 with 6 atoms in the primitive cell, and ended within 0.03 Å of the higher symmetry of space group P6_3mc.", "The crystal lies 26 meV per atom above another structure of this formula, one built by analogy with a form of NdI₂, in space group I4/mmm.", "The magnetic order is undecided, since the lowest states are too close to rank with confidence."]}, "run_times": {"this_property": ["r²SCAN+rVV10 single point, 2 runs (6 atoms, 845 k-points, spin-polarised): 92 s to 6.5 min each on 16 vCPUs.", "r²SCAN+rVV10 single point, 2 runs (3 atoms, 169 k-points, spin-polarised, cell with vacuum): 44 to 72 s each on 4 vCPUs (AMD EPYC).", "r²SCAN+rVV10 relaxation in a fixed cell, 3 runs (3 atoms, 169 k-points, spin-polarised, cell with vacuum, 3 steps): 28 to 35 s each on 16 vCPUs (AMD EPYC), summing to 93 s.", "r²SCAN+rVV10 single point with band energies (3 atoms, 169 k-points, bands at 115 k-points, spin-polarised, cell with vacuum): 23 s on 16 vCPUs (AMD EPYC).", "r²SCAN+rVV10 single point with band energies (3 atoms, 169 k-points, bands at 22 k-points, spin-polarised, cell with vacuum): 37 s on 4 vCPUs (AMD EPYC).", "Together these used 2.8 vCPU-hours."]}}